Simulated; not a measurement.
{"formula": "Rb2C2O4", "space_group": "Pbam", "property": "relaxed structure and formation energy", "method": {"name": "r²SCAN", "program": "dft", "known_error": "On oxides and halides in our tests, it missed measured formation enthalpies by 0.07 eV per atom and volumes by 1% on average. Its competing phases and elements may have used one too. Put on one zero, their energies agreed within 0.13 meV per atom in nine of ten, but about one magnetic run in fifty ended in another state."}, "notes": ["A learned potential took the relaxation's first steps, and DFT finished it. No distortion of lower symmetry was looked for, except any that an order of spins or orbitals brings, so the crystal may be unstable against one.", "The hull is built from a list of measured and predicted phases of these elements, in the same method. Most of those were relaxed by a learned potential and then loosely by DFT, which in a few left the potential's cell as it was.", "A label such as O1 counts that element's sites, in the structure's order.", "The formation energy is relative to bcc Rb, graphite and O₂ molecules.", "The gap in r²SCAN is typically 20 to 30% too narrow, by our tests."], "values": {"formation_energy_eV_per_atom": -1.664, "energy_above_hull_meV_per_atom": 29, "cohesive_energy_eV_per_atom": 5.18, "band_gap_eV": 3.41, "gap_is_direct": true, "least_direct_gap_eV": 3.41, "density_g_per_cm3": 3.35, "volume_Å3_per_atom": 16.05, "magnetic_order": "none", "dimensions_of_bonding": 3, "is_polar": false, "nearest_neighbours_Å": {"C–O": 1.26, "Rb–O": 2.95}, "neighbours": {"Rb": "8 O at 2.95 to 3.01 Å [distorted RbO₈ cube]", "C": "2 O at 1.26 Å (126° apart) and 1 C at 1.59 Å", "O1": "1 C at 1.26 Å and 4 Rb (2 at 2.95 and 2 at 2.96 Å)", "O2": "1 C at 1.26 Å and 4 Rb (2 at 2.99 and 2 at 3.01 Å)"}, "shortest_distances_of_other_pairs_Å": {"Rb–Rb": 3.6}, "lowest_mixture_of_other_formulas": [{"formula": "Rb2C2O5", "space_group": "P2_1", "share_of_atoms": 0.562, "formation_energy_eV_per_atom": -1.755, "structure_is_from": "our own calculations"}, {"formula": "Rb2CO3", "space_group": "P2_1/c", "share_of_atoms": 0.375, "formation_energy_eV_per_atom": -1.885, "structure_is_from": "the Materials Project"}, {"formula": "C", "share_of_atoms": 0.062}], "energy_above_that_mixture_meV_per_atom": 29}, "measured": ["Measured: volume 16.09 Å³/atom (diffraction)."], "structure": {"cell": {"a": 6.307, "b": 11.304, "c": 3.601}, "sites": [["Rb", "4g", 0.0957, 0.1514, 0], ["C", "4h", 0.0682, 0.4411, 0.5], ["O", "4h", 0.0325, 0.6549, 0.5], ["O", "4h", 0.2338, 0.9524, 0.5]], "relaxed_in": "r²SCAN", "before_relaxation": {"source": "a calculated one from the Materials Project", "space_group": "Pbam", "cell": {"a": 6.296, "b": 11.296, "c": 3.593}, "sites": [["Rb", "4g", 0.0951, 0.1514, 0], ["C", "4h", 0.068, 0.4411, 0.5], ["O", "4h", 0.0334, 0.6554, 0.5], ["O", "4h", 0.2328, 0.9522, 0.5]]}}, "notes_on_the_results": {"notes": ["Another structure of this formula, in space group C2/m, lies 2 meV per atom above the crystal, which counts as a tie, and its volume is about 7% larger.", "The relaxed crystal is itself among the listed phases, one from the Materials Project, and the Materials Project or the COD lists a sample in its space group.", "No moments survive from a start with parallel spins.", "The band gap is direct, at the zone-boundary point k = (0, 0, 0.5). Here k is in the reciprocal axes of the conventional cell."]}, "run_times": {"relaxation_and_ground_state": ["r²SCAN single point, 2 runs (16 atoms): 13 s (36 k-points, spin-polarised) and 15 s (150 k-points) on 4 vCPUs (AMD EPYC).", "r²SCAN relaxation (16 atoms, 36 k-points, 6 steps): 21 s on 4 vCPUs (AMD EPYC).", "r²SCAN single point with band energies (16 atoms, 36 k-points, bands at 80 k-points): 8 s on 16 vCPUs (AMD EPYC).", "r²SCAN single point with band energies, 2 runs (16 atoms, 36 k-points): 7 s (bands at 7 k-points) and 10 s (bands at 22 k-points) on 4 vCPUs (AMD EPYC).", "Together these used 6.5 vCPU-minutes."]}}